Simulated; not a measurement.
{"formula": "YNiAl", "space_group": "P-62m", "property": "surface energy and work function", "of": {"face": "(1 1 -2 1)", "terminations": ["2 Ni, with 2 Y at 0.21 Å beneath it as cut", "Al, with Ni at 0.08 Å beneath it as cut"]}, "method": {"name": "r²SCAN on a slab", "program": "dft", "known_error": "In our r²SCAN tests, work functions were 0.2 eV too low on average and up to 0.7 (37 faces of 16 crystals), and five elements' mean surface energies within 21% of measurement; compounds' are untested."}, "notes": ["The slab has no spin, so any moment that Ni would take up at the face is left out.", "The surface stress is rough: in our test on one face of a metal, it went from 0.8 to 1.9 N/m with the mesh and the thickness.", "The cut breaks 14.3 Y–Al (3.10 to 3.18 Å), 11.1 Y–Ni (2.84 to 2.93 Å), 7.9 Ni–Al (2.52 to 2.75 Å), 6.4 Y–Y (3.65 Å) and 3.2 Al–Al (2.84 Å) bonds per nm², for the two new faces together.", "The slab's two sides differ, so its energy and stress are their means, and any pair of numbers is in the order of the terminations.", "The slab is bare and stoichiometric. A learned potential (PET-OMat) chose its cut and starting positions, from which r²SCAN relaxed it, with its middle held. A reconstruction may have been missed, and no other thickness was tried.", "The remaining notes are on the crystal's structure and ground state.", "A real form can lie above another if it is made at high pressure or temperature. DFT can also misrank two forms, as r²SCAN puts rutile above anatase, and hcp Co above bcc."], "caution": "The crystal's structure or ground state is in some doubt; see the notes after the results.", "structure": {"cell": {"a": 7.017, "c": 3.811}, "sites": [["Y", "3f", 0.418, 0, 0], ["Ni", "1a", 0, 0, 0], ["Ni", "2d", "1/3", "2/3", 0.5], ["Al", "3g", 0.766, 0, 0.5]], "relaxed_in": "r²SCAN", "starting_structure": "a calculated one from the Materials Project", "slab": {"atoms": 45, "thickness_A": 12.9, "surface_cell": {"a": 7.99, "b": 7.98, "gamma": 99.1}}}, "values": {"mean_surface_energy_J_per_m2": 1.4, "work_function_eV": [3.36, 4.01], "mean_tensile_surface_stress_averaged_over_directions_N_per_m": 1.1, "outer_atoms_move_out_from_slab_middle_A": [{"Ni": -0.29}, {"Al": -0.17}]}, "ground_state": {"method": "r²SCAN", "program": "dft", "energy_above_hull_meV_per_atom": 8, "magnetic_order": "none"}, "notes_on_the_results": {"notes": ["The remaining notes are on the crystal's structure and ground state.", "The crystal lies 8 meV per atom above another structure of this formula, one built by analogy with a form of YNiGa, in space group Pnma."]}, "run_times": {"this_property": ["The learned potential PET-OMat, first guess at the structure, which DFT may not use (9 atoms): 9 s on 4 vCPUs (Intel Xeon).", "The learned potential PET-OMat, screening and relaxations of candidate slabs, 3 runs (at most 112 atoms): from 22 s (1 face) to 2.9 min (10 faces) on 16 vCPUs (Intel Xeon), summing to 3.9 min.", "r²SCAN relaxation in a fixed cell, 3 runs (cell with vacuum, 5 steps): from 48 s (27 atoms, 36 k-points) to 84 s (45 atoms, 25 k-points) on 16 vCPUs (AMD EPYC), summing to 3.4 min.", "r²SCAN single point, 3 runs (cell with vacuum): from 30 s (27 atoms, 64 k-points) to 80 s (45 atoms, 49 k-points) on 16 vCPUs (AMD EPYC), summing to 3.1 min.", "r²SCAN single point, 3 runs (9 atoms): from 35 s (1,152 k-points) to 1.9 min (1,320 k-points) on 4 vCPUs (AMD EPYC), summing to 4.3 min.", "Together these used 3.1 vCPU-hours.", "These runs were for 3 cuts of its faces together."]}}